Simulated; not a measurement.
{"formula": "Sr4BiPI2", "space_group": "P2/m", "property": "orbital make-up of the electronic states", "method": {"name": "r²SCAN+rVV10, with Löwdin's projections of the states", "program": "our DFT code", "known_error": "In our tests on 61 crystals, our DFT code and VASP agreed within 0.05 eV on a centre and 1 point on a share nine times in ten, but another choice of orbitals often changes a share by 10 to 60% of itself, and typically moves a centre by 0.1 eV, or by 0.3 for an early metal's d and 0.7 for a metal's p."}, "notes": ["Our DFT code projects the states on free atoms' orbitals, made orthogonal by Löwdin's method, and our own script averages over energy, so counts and shares are approximate.", "A shell's centre is the mean energy of the middle 80% of its filled states, over all its element's atoms, and its marks are the means around their 10% and 90% points. Its count includes its share of the bonds, so a formally empty shell has one too.", "Energies are from the valence-band top, and states are counted down to −17 eV. A shell may have gaps between its marks, so its centre is a mean and needn't be a level. Weight in a distant band can pull a mark far out, and the centre too.", "The shares of the highest filled and the lowest empty state are means over any states that are degenerate with them. Those within 0.3 eV can differ, since a flatter band nearby can outweigh that state.", "The rest of the states lies in shells that aren't named, such as most elements' outer s, or in no orbital, as between the atoms. Most metals' empty p shells aren't projected on, so their neighbours' counts and shares take in part of that weight.", "The empty d shell of Sr is projected on for the shares, and not for the counts.", "The d shell of Sr is wide enough to take in part of the neighbours' states, so its weight in the filled states can be too high.", "These states are calculated without spin–orbit coupling, which would split Bi 6p and I 5p, and could mix or swap the make-up of the band edges.", "The remaining notes are on the crystal's structure and ground state.", "The ground state's two gaps alone don't show whether spin–orbit coupling has inverted the bands.", "Without spin–orbit coupling, the gap in r²SCAN+rVV10 of a compound of Pb, Bi or Po can be far wider than the real one, as it is in PbTe and Bi₂Te₃.", "With spin–orbit coupling a gap in r²SCAN+rVV10 is usually too narrow, unless the bands are inverted, so it needn't be nearer the real one than the gap without."], "values": {"filled_shells": {"Bi 6s": {"electrons_per_atom": 1.8, "centre_eV": -9.55, "lower_mark_eV": -9.6, "upper_mark_eV": -9.4}, "Bi 6p": {"electrons_per_atom": 5.0, "centre_eV": -0.87, "lower_mark_eV": -1.7, "upper_mark_eV": -0.4}, "P 3p": {"electrons_per_atom": 5.0, "centre_eV": -1.25, "lower_mark_eV": -1.8, "upper_mark_eV": -0.7}, "I 5p": {"electrons_per_atom": 5.7, "centre_eV": -4.29, "lower_mark_eV": -4.9, "upper_mark_eV": -3.6}}, "shares_within_0.3_eV_of_the_valence_band_top_percent": {"Bi 6p": 64, "Sr 4d": 31, "P 3p": 2, "I 5p": 1, "the rest": 2}, "shares_within_0.3_eV_of_the_conduction_band_bottom_percent": {"Sr 4d": 91, "Bi 6p": 1, "I 5p": 1, "P 3p": 1, "the rest": 7}, "shares_of_the_highest_filled_state_percent": {"Bi 6p": 68, "Sr 4d": 27, "I 5p": 3, "the rest": 1}, "shares_of_the_lowest_empty_state_percent": {"Sr 4d": 94, "the rest": 6}}, "structure": {"cell": {"a": 8.156, "b": 4.685, "c": 8.256, "beta": 109.25}, "sites": [["Sr", "2m", 0.2799, 0, 0.7981], ["Sr", "2n", 0.2535, 0.5, 0.2077], ["Bi", "1a", 0, 0, 0], ["P", "1e", 0.5, 0.5, 0], ["I", "1f", 0, 0.5, 0.5], ["I", "1g", 0.5, 0, 0.5]], "relaxed_in": "r²SCAN+rVV10", "starting_structure": "a calculated one from the Alexandria database"}, "ground_state": {"method": "r²SCAN+rVV10", "program": "our DFT code", "energy_above_hull_meV_per_atom": 29, "magnetic_order": "none"}, "run_times": {"this_property": ["Our DFT code, r²SCAN+rVV10 single point with density of states, 2 runs (8 atoms, 96 k-points, 672-point k-mesh for the density of states): 16 to 41 s each on 16 vCPUs.", "Of these, the runs added for the analysis of the shells (methods run: r²SCAN+rVV10) used 11 vCPU-minutes.", "Of these, the runs added for the analysis of the band edges (methods run: r²SCAN+rVV10) used 4.3 vCPU-minutes.", "A calculation may also rest on runs that weren't added for it."]}}